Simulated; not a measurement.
{"formula": "La2CoRu2", "space_group": "Immm", "property": "electric field gradients and quadrupole couplings", "method": {"name": "r²SCAN", "program": "dft", "known_error": "In our tests on 74 crystals, none a known magnet or with a U, 83 quadrupole couplings lay typically 10% from the measured ones, but small ones can be far off, and in four salts with nearly degenerate d orbitals Fe's Mössbauer splittings were mostly 1.6 to 3 times too large."}, "notes": ["The gradients are for atoms at rest. Vzz is the tensor's principal value of largest size. A coupling is the size of eQVzz/h, for the isotope's tabulated quadrupole moment Q (Stone, IAEA, INDC(NDS)-0833, 2021).", "The gradients are those of the magnetic state, whose order, uneven filling of the orbitals or slight distortion can give a site a gradient or an asymmetry that the structure's symmetry forbids. Where it makes a site's atoms differ, the largest is given. An NQR line leaves out the hyperfine field of that order, which would split it.", "The remaining notes are on the crystal's structure and ground state.", "r²SCAN puts the magnetic metals Cr, Fe and Co too low in energy beside many of their compounds, so one that has been made can seem unstable, most of all where that element is among its competing phases.", "r²SCAN can give a metal moments that are too large, or that the real one lacks, and can choose the wrong order."], "caution": "Some of these results are doubtful; see the notes after them.", "structure": {"cell": {"a": 3.968, "b": 5.989, "c": 8.859}, "sites": [["La", "4i", 0, 0, 0.3025], ["Co", "2b", 0, 0.5, 0.5], ["Ru", "4g", 0, 0.2463, 0]], "relaxed_in": "r²SCAN", "starting_structure": "a calculated one from the Alexandria database"}, "values": {"sites": {"La": {"Vzz_1e21_V_per_m2": 5.87, "asymmetry": 0.6, "isotope": "139La", "quadrupole_coupling_size_MHz": 29.2, "highest_NQR_line_MHz": 6.03}, "Co": {"Vzz_1e21_V_per_m2": 4.24, "asymmetry": 0.05, "Vzz_axis": "along c", "isotope": "59Co", "quadrupole_coupling_size_MHz": 43.1, "highest_NQR_line_MHz": 9.23}, "Ru": {"Vzz_1e21_V_per_m2": -11.0, "asymmetry": 0.39, "isotope": "101Ru", "quadrupole_coupling_size_MHz": 122, "highest_NQR_line_MHz": 35.5}}}, "ground_state": {"method": "r²SCAN", "program": "dft", "energy_above_hull_meV_per_atom": 86, "magnetic_order": "ferromagnetic"}, "notes_on_the_results": {"notes": ["By Löwdin's projections, Co's d orbitals hold 7.58 electrons, and dxy + dx²−y² − (dxz + dyz)/2 − dz² is −0.12, with z along the axis of Vzz. These counts move charge from anions to cations, so they compare only between sites with like neighbours, and to about 0.03 electron. A positive imbalance makes Vzz more positive, but uneven p orbitals, which aren't counted, often outweigh it.", "At La and Ru, a coarser mesh of k-points may change the gradient by up to a quarter, or by 0.04 × 10²¹ V/m² where it is small."]}, "run_times": {"this_property": ["r²SCAN single point with electric field gradients, 2 runs (5 atoms, spin-polarised): 48 s (1,944 k-points) and 89 s (4,608 k-points) on 16 vCPUs.", "r²SCAN single point (5 atoms, 864 k-points, spin-polarised): 70 s on 4 vCPUs (AMD EPYC).", "Together these used 41 vCPU-minutes."]}}